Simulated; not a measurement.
{"material": "amorphous B₀.₉Si₀.₁O₁.₅₅ on Ge₇Sn", "family": "amorphous insulators on silicon, germanium and other cubic channels", "design": {"channel": "Ge7Sn", "host": "B", "guest": "Si", "share": 0.1, "nitrogen": 0}, "what": "one periodic stack of amorphous B₀.₉Si₀.₁O₁.₅₅ and Ge₇Sn(001), with two interfaces", "formula": "Sn12B58Ge76O115Si6", "method": "A stack is periodic, with two abrupt interfaces on Ge₇Sn(001), and has no native oxide, interlayer, hydrogen or fixed charge. The insulator has just enough extra anions to take the electrons of the faces' cut bonds. The channel is an unstrained, ordered cell of eight atoms, and not a random alloy. The insulator was melted and quenched between the faces by the learned potential PET-MAD, with every mass set to 25 u, under restraints that keep the channel whole, its back bonds free of anions, the anions apart and the film unpolarised. Then r²SCAN relaxed it for up to about eight steps at one k-point, with the channel's inner planes held, and lined up the two sides by the potentials at their atoms. The insulator's edges are medians over 6 cells of the glass alone, which PET-MAD quenched and r²SCAN relaxed. They are from PBE0 with 1/ε∞ of exact exchange, in one snapshot of PET-MAD's zero-point and 300 K vibrations. The channel's edges are HSE06's at r²SCAN's lattice, with the valence edge raised as spin–orbit coupling raises r²SCAN's. The code is our DFT code, but for the channel's lattice and spin–orbit shift and the glass's ε∞, which are VASP's.", "check_against_measurements": {"summary": "This method failed its check, against internal photoemission from one group on 12 channels and photoemission from seven groups on silicon. Between channels, a change in the insulator's conduction edge over the channel's valence edge was 0.68 eV off (root mean square), where 0.5 was allowed and predicting no change gives 0.70. A change of insulator was 0.69 eV off for electrons, against 0.64, and 0.87 for holes, against 0.92. Without silica, both were about twice as far off as predicting no change. Against internal photoemission, the conduction edges of insulators other than silica lay 0.5 eV too low on silicon, on average, and 0.5 eV too high on germanium. Barriers for holes were 0.7 eV too high on average, and Al₂O₃'s and HfO₂'s on silicon 0.9 to 2.3 eV too high. Nine of the alloy channels weren't compared, SiGe among them. The channel's gap, which the barrier for electrons subtracts, is unchecked, as are the density, the permittivity and the bonds.", "properties": {}}, "caveats": ["The potential feels no long-range field, and it sets where the ions near the interface end up, and so the interface's dipole. Melting eight pairs again in r²SCAN moved their mean barriers by up to 0.7 eV, and the standard errors leave that out.", "A stack has a gap if r²SCAN gives it over 0.3 eV at its one k-point. The others are averaged in, and the mean is unsound if they are the majority.", "By our own rule, a cell is partly crystallised if its cations' strongest Bragg peak is over half a perfect crystal's. Glassy ones have 0.15 to 0.4 of it, and some lie between.", "The hybrid's gaps of these glasses can miss those of real films by about 2 eV either way. Silica's is 9.9 eV against a measured 8.9 (Afanas'ev and Stesmans, 2000)."], "caution": "Some of these results are doubtful; see the notes after them.", "this_stack": {"electron_barrier_ev": 4.795, "hole_barrier_ev": 5.837, "r2scan_gap_at_one_k_point_ev": 0.536}, "mean_of_all_stacks": {"electron_barrier_ev": 4.95, "hole_barrier_ev": 5.682, "percent_with_a_gap": 90.0}, "partly_crystallised": false, "strongest_bragg_peak_of_the_cations": 0.101, "mean_atom_of_the_channel_faces": {"bonds_to_insulator_anions": 2.0, "bonds_to_insulator_cations": 0.0, "bonds_along_the_face": 0.125, "share_with_under_four_bonds": 0.125}, "largest_force_left_ev_angstrom": 0.33, "quench_ps": 13.8, "structure_from_learned_potential": {"lattice_angstrom": [[11.592, 0.0, 0.0], [0.0, 11.592, 0.0], [0.0, 0.0, 35.329]], "sites_fractional": [["Ge", 0.0468, 0.9145, 0.4131], ["Ge", 0.2963, 0.3059, 0.4121], ["Ge", 0.0201, 0.5103, 0.4111], ["Ge", 0.2144, 0.719, 0.4383], ["Ge", 0.537, 0.014, 0.4087], ["Ge", 0.7261, 0.2412, 0.4244], ["Ge", 0.4942, 0.5068, 0.3985], ["Ge", 0.6902, 0.7114, 0.4102], ["Ge", 0.1358, 0.3802, 0.3706], ["Sn", 0.3736, 0.126, 0.3728], ["Ge", 0.1497, 0.8363, 0.358], ["Sn", 0.3377, 0.6693, 0.3736], ["Ge", 0.6273, 0.3621, 0.3677], ["Sn", 0.9003, 0.1113, 0.3843], ["Ge", 0.6326, 0.8744, 0.3673], ["Sn", 0.862, 0.617, 0.3712], ["Ge", 0.0054, 0.2486, 0.3327], ["Ge", 0.2471, 0.9974, 0.3273], ["Ge", 0.9915, 0.7424, 0.3256], ["Ge", 0.2483, 0.5052, 0.3288], ["Ge", 0.4995, 0.2484, 0.3271], ["Ge", 0.7632, 0.0027, 0.3312], ["Ge", 0.5003, 0.7589, 0.3287], ["Ge", 0.742, 0.4887, 0.3269], ["Ge", 0.125, 0.125, 0.2885], ["Ge", 0.375, 0.375, 0.2885], ["Ge", 0.125, 0.625, 0.2885], ["Ge", 0.375, 0.875, 0.2885], ["Ge", 0.625, 0.125, 0.2885], ["Ge", 0.875, 0.375, 0.2885], ["Ge", 0.625, 0.625, 0.2885], ["Ge", 0.875, 0.875, 0.2885], ["Ge", 0.0041, 0.9959, 0.2488], ["Ge", 0.2459, 0.2541, 0.2488], ["Ge", 0.0041, 0.4959, 0.2488], ["Ge", 0.2459, 0.7541, 0.2488], ["Ge", 0.5041, 0.9959, 0.2488], ["Ge", 0.7459, 0.2541, 0.2488], ["Ge", 0.5041, 0.4959, 0.2488], ["Ge", 0.7459, 0.7541, 0.2488], ["Ge", 0.125, 0.375, 0.2064], ["Sn", 0.375, 0.125, 0.2064], ["Ge", 0.125, 0.875, 0.2064], ["Sn", 0.375, 0.625, 0.2064], ["Ge", 0.625, 0.375, 0.2064], ["Sn", 0.875, 0.125, 0.2064], ["Ge", 0.625, 0.875, 0.2064], ["Sn", 0.875, 0.625, 0.2064], ["Ge", 0.0041, 0.2541, 0.1641], ["Ge", 0.2459, 0.9959, 0.1641], ["Ge", 0.0041, 0.7541, 0.1641], ["Ge", 0.2459, 0.4959, 0.1641], ["Ge", 0.5041, 0.2541, 0.1641], ["Ge", 0.7459, 0.9959, 0.1641], ["Ge", 0.5041, 0.7541, 0.1641], ["Ge", 0.7459, 0.4959, 0.1641], ["Ge", 0.125, 0.125, 0.1244], ["Ge", 0.375, 0.375, 0.1244], ["Ge", 0.125, 0.625, 0.1244], ["Ge", 0.375, 0.875, 0.1244], ["Ge", 0.625, 0.125, 0.1244], ["Ge", 0.875, 0.375, 0.1244], ["Ge", 0.625, 0.625, 0.1244], ["Ge", 0.875, 0.875, 0.1244], ["Ge", 0.0075, 0.9914, 0.0852], ["Ge", 0.2457, 0.2571, 0.0838], ["Ge", 0.002, 0.5031, 0.0846], ["Ge", 0.2499, 0.7463, 0.0879], ["Ge", 0.5014, 0.0007, 0.0871], ["Ge", 0.7552, 0.2456, 0.084], ["Ge", 0.5098, 0.4927, 0.0824], ["Ge", 0.7408, 0.7596, 0.0818], ["Ge", 0.1195, 0.3778, 0.0433], ["Sn", 0.3812, 0.1307, 0.0429], ["Ge", 0.1092, 0.843, 0.0486], ["Sn", 0.3734, 0.6244, 0.0412], ["Ge", 0.6403, 0.3703, 0.0423], ["Sn", 0.8803, 0.1123, 0.0395], ["Ge", 0.6014, 0.8783, 0.0417], ["Sn", 0.89, 0.6435, 0.0399], ["Ge", 0.9927, 0.2669, 0.9991], ["Ge", 0.2586, 0.9569, 0.0184], ["Ge", 0.0275, 0.6942, 0.9805], ["Ge", 0.2069, 0.4874, 0.9899], ["Ge", 0.5366, 0.2355, 0.9996], ["Ge", 0.7134, 0.0126, 0.0011], ["Ge", 0.4248, 0.8115, 0.0023], ["Ge", 0.789, 0.4711, 0.0028], ["B", 0.3867, 0.561, 0.6417], ["O", 0.5542, 0.0168, 0.7744], ["O", 0.2545, 0.0883, 0.9253], ["O", 0.1286, 0.3493, 0.5603], ["B", 0.4231, 0.3789, 0.7835], ["O", 0.0908, 0.5896, 0.7109], ["O", 0.1026, 0.478, 0.5001], ["O", 0.5739, 0.5006, 0.5798], ["O", 0.6297, 0.6096, 0.8782], ["O", 0.1511, 0.4493, 0.9453], ["O", 0.8179, 0.9508, 0.8016], ["O", 0.1528, 0.8608, 0.4468], ["B", 0.8705, 0.435, 0.551], ["O", 0.0344, 0.889, 0.8551], ["B", 0.531, 0.6962, 0.6665], ["O", 0.2748, 0.6032, 0.7923], ["O", 0.4848, 0.2499, 0.5848], ["O", 0.828, 0.1358, 0.586], ["B", 0.23, 0.5723, 0.5883], ["O", 0.2479, 0.2361, 0.4537], ["O", 0.2902, 0.5573, 0.6205], ["B", 0.4505, 0.1955, 0.6971], ["B", 0.7484, 0.0992, 0.6121], ["B", 0.6244, 0.7313, 0.7258], ["O", 0.9483, 0.608, 0.9488], ["O", 0.0341, 0.819, 0.9535], ["O", 0.0134, 0.6901, 0.5389], ["Si", 0.2567, 0.157, 0.6543], ["B", 0.7562, 0.2659, 0.7542], ["B", 0.0341, 0.4889, 0.7202], ["B", 0.1519, 0.3629, 0.8483], ["O", 0.7249, 0.6784, 0.7143], ["O", 0.3139, 0.2327, 0.6204], ["B", 0.5893, 0.3957, 0.741], ["B", 0.3129, 0.7517, 0.5055], ["O", 0.0741, 0.2256, 0.9576], ["B", 0.047, 0.6494, 0.6802], ["B", 0.2857, 0.8732, 0.5575], ["O", 0.52, 0.7028, 0.5595], ["B", 0.2886, 0.9747, 0.9197], ["O", 0.8026, 0.531, 0.6618], ["B", 0.3301, 0.8959, 0.8168], ["O", 0.4265, 0.6663, 0.6526], ["O", 0.9942, 0.5877, 0.6519], ["O", 0.1566, 0.361, 0.8863], ["B", 0.9886, 0.8987, 0.5744], ["O", 0.887, 0.3672, 0.9829], ["B", 0.0996, 0.2199, 0.7957], ["B", 0.7712, 0.2133, 0.8251], ["O", 0.4844, 0.3035, 0.9582], ["O", 0.9206, 0.423, 0.8081], ["O", 0.9725, 0.6119, 0.7901], ["O", 0.3978, 0.8182, 0.4902], ["O", 0.733, 0.5417, 0.9622], ["B", 0.5498, 0.6064, 0.5692], ["O", 0.2585, 0.6717, 0.4834], ["O", 0.6755, 0.323, 0.5854], ["O", 0.2596, 0.0221, 0.641], ["O", 0.7674, 0.7479, 0.9321], ["B", 0.2726, 0.5015, 0.8112], ["O", 0.3981, 0.0657, 0.5928], ["B", 0.7386, 0.004, 0.8239], ["O", 0.7609, 0.7526, 0.807], ["B", 0.238, 0.7143, 0.7916], ["B", 0.2692, 0.2508, 0.4914], ["O", 0.5031, 0.9158, 0.4453], ["B", 0.0942, 0.9014, 0.9354], ["B", 0.1298, 0.9152, 0.8431], ["O", 0.6933, 0.3464, 0.7346], ["O", 0.456, 0.7672, 0.9554], ["O", 0.4322, 0.9459, 0.8244], ["O", 0.1286, 0.7503, 0.7856], ["O", 0.9898, 0.1978, 0.7834], ["O", 0.1264, 0.6261, 0.591], ["O", 0.9112, 0.8418, 0.4226], ["O", 0.1688, 0.6374, 0.9895], ["O", 0.5368, 0.3946, 0.7757], ["O", 0.9446, 0.8845, 0.5384], ["O", 0.7507, 0.7572, 0.4538], ["O", 0.6324, 0.9547, 0.8319], ["O", 0.9297, 0.3684, 0.576], ["B", 0.6739, 0.4358, 0.5759], ["B", 0.942, 0.1086, 0.5844], ["O", 0.4999, 0.2825, 0.6769], ["O", 0.5367, 0.7522, 0.7006], ["B", 0.9172, 0.5121, 0.6678], ["O", 0.3371, 0.1659, 0.692], ["O", 0.8477, 0.2193, 0.7355], ["O", 0.7774, 0.0232, 0.6404], ["O", 0.3587, 0.3018, 0.7627], ["O", 0.2599, 0.1581, 0.5152], ["B", 0.9912, 0.4593, 0.4896], ["O", 0.3724, 0.4374, 0.8124], ["O", 0.7729, 0.9233, 0.9654], ["B", 0.9356, 0.8212, 0.6704], ["O", 0.534, 0.4538, 0.7117], ["O", 0.3069, 0.8837, 0.5949], ["B", 0.0311, 0.163, 0.681], ["B", 0.0627, 0.7071, 0.5738], ["O", 0.6272, 0.1251, 0.9808], ["B", 0.4902, 0.4003, 0.6802], ["O", 0.9345, 0.1344, 0.6608], ["B", 0.7298, 0.5549, 0.8675], ["O", 0.0433, 0.8097, 0.5925], ["Si", 0.1964, 0.4308, 0.5306], ["O", 0.9407, 0.8096, 0.7791], ["O", 0.5845, 0.6072, 0.4249], ["B", 0.9605, 0.78, 0.5206], ["Si", 0.4887, 0.8382, 0.9171], ["O", 0.6301, 0.1197, 0.4287], ["O", 0.7651, 0.1065, 0.8407], ["O", 0.8401, 0.7631, 0.6572], ["O", 0.0454, 0.0094, 0.9324], ["Si", 0.752, 0.661, 0.6689], ["O", 0.5662, 0.7049, 0.8226], ["O", 0.6183, 0.8882, 0.9233], ["O", 0.0406, 0.4457, 0.7561], ["B", 0.8256, 0.4105, 0.8301], ["B", 0.4786, 0.0832, 0.7547], ["O", 0.3693, 0.0982, 0.7686], ["O", 0.8197, 0.559, 0.8923], ["O", 0.6376, 0.1371, 0.6094], ["O", 0.4005, 0.4122, 0.4264], ["B", 0.5373, 0.9706, 0.8098], ["O", 0.4346, 0.4588, 0.6527], ["O", 0.8086, 0.304, 0.8462], ["O", 0.0934, 0.6355, 0.4264], ["O", 0.328, 0.3675, 0.9218], ["O", 0.2669, 0.5247, 0.5548], ["Si", 0.8161, 0.6172, 0.9339], ["B", 0.8811, 0.0291, 0.6586], ["O", 0.3217, 0.7968, 0.797], ["O", 0.6298, 0.6686, 0.6469], ["B", 0.4257, 0.9202, 0.4741], ["O", 0.234, 0.948, 0.834], ["O", 0.1756, 0.465, 0.8292], ["O", 0.7257, 0.2331, 0.7897], ["O", 0.3792, 0.0244, 0.4843], ["O", 0.114, 0.267, 0.8307], ["O", 0.0354, 0.1615, 0.7194], ["O", 0.9805, 0.9996, 0.593], ["B", 0.9565, 0.1907, 0.7462], ["B", 0.0147, 0.7199, 0.7843], ["B", 0.3904, 0.3732, 0.9545], ["O", 0.2098, 0.8857, 0.9255], ["B", 0.8382, 0.8359, 0.7956], ["O", 0.5169, 0.1361, 0.7226], ["Si", 0.135, 0.1019, 0.9505], ["O", 0.9291, 0.7641, 0.4845], ["B", 0.6476, 0.7383, 0.7974], ["B", 0.9802, 0.4965, 0.7855], ["O", 0.9559, 0.4387, 0.6957], ["B", 0.3213, 0.991, 0.61], ["O", 0.1693, 0.0562, 0.9925], ["B", 0.0265, 0.302, 0.57], ["O", 0.9356, 0.9374, 0.6748], ["B", 0.5617, 0.6887, 0.8606], ["O", 0.356, 0.4431, 0.9846], ["O", 0.1917, 0.1857, 0.775], ["B", 0.8635, 0.7915, 0.4542], ["O", 0.4004, 0.9471, 0.9122], ["O", 0.7695, 0.488, 0.5619], ["O", 0.2892, 0.3565, 0.5068], ["O", 0.9016, 0.449, 0.5142], ["B", 0.2127, 0.3947, 0.9178], ["O", 0.7442, 0.4957, 0.8348], ["O", 0.9616, 0.4463, 0.4522], ["O", 0.606, 0.7619, 0.7621], ["O", 0.4838, 0.7521, 0.8812], ["B", 0.3055, 0.197, 0.769], ["B", 0.3983, 0.1828, 0.5989], ["O", 0.0344, 0.7654, 0.6822], ["B", 0.5985, 0.2366, 0.5928], ["O", 0.0247, 0.1857, 0.5747], ["B", 0.7188, 0.8524, 0.9399], ["B", 0.2986, 0.048, 0.5117], ["O", 0.2776, 0.7658, 0.5419], ["O", 0.2569, 0.9684, 0.5363], ["O", 0.1271, 0.1978, 0.6618]]}, "structure_after_r2scan": {"lattice_angstrom": [[11.592, 0.0, 0.0], [0.0, 11.592, 0.0], [0.0, 0.0, 35.329]], "sites_fractional": [["Ge", 0.0478, 0.9094, 0.4156], ["Ge", 0.2979, 0.3079, 0.4104], ["Ge", 0.0162, 0.5089, 0.4068], ["Ge", 0.212, 0.7075, 0.4397], ["Ge", 0.5372, 0.0156, 0.4078], ["Ge", 0.7211, 0.2402, 0.4283], ["Ge", 0.4984, 0.5064, 0.3958], ["Ge", 0.6944, 0.7108, 0.4109], ["Ge", 0.1364, 0.379, 0.3698], ["Sn", 0.376, 0.1285, 0.3725], ["Ge", 0.1491, 0.8425, 0.3585], ["Sn", 0.3317, 0.6738, 0.3732], ["Ge", 0.636, 0.3584, 0.3675], ["Sn", 0.8903, 0.1185, 0.3827], ["Ge", 0.6345, 0.8753, 0.3682], ["Sn", 0.8613, 0.621, 0.3697], ["Ge", 0.0042, 0.2472, 0.3317], ["Ge", 0.2485, 0.9995, 0.327], ["Ge", 0.9947, 0.7463, 0.3255], ["Ge", 0.2485, 0.505, 0.3286], ["Ge", 0.5028, 0.2508, 0.3268], ["Ge", 0.7629, 0.0022, 0.3305], ["Ge", 0.502, 0.7605, 0.3293], ["Ge", 0.7427, 0.4899, 0.3261], ["Ge", 0.125, 0.125, 0.2885], ["Ge", 0.375, 0.375, 0.2885], ["Ge", 0.125, 0.625, 0.2885], ["Ge", 0.375, 0.875, 0.2885], ["Ge", 0.625, 0.125, 0.2885], ["Ge", 0.875, 0.375, 0.2885], ["Ge", 0.625, 0.625, 0.2885], ["Ge", 0.875, 0.875, 0.2885], ["Ge", 0.0041, 0.9959, 0.2488], ["Ge", 0.2459, 0.2541, 0.2488], ["Ge", 0.0041, 0.4959, 0.2488], ["Ge", 0.2459, 0.7541, 0.2488], ["Ge", 0.5041, 0.9959, 0.2488], ["Ge", 0.7459, 0.2541, 0.2488], ["Ge", 0.5041, 0.4959, 0.2488], ["Ge", 0.7459, 0.7541, 0.2488], ["Ge", 0.125, 0.375, 0.2064], ["Sn", 0.375, 0.125, 0.2064], ["Ge", 0.125, 0.875, 0.2064], ["Sn", 0.375, 0.625, 0.2064], ["Ge", 0.625, 0.375, 0.2064], ["Sn", 0.875, 0.125, 0.2064], ["Ge", 0.625, 0.875, 0.2064], ["Sn", 0.875, 0.625, 0.2064], ["Ge", 0.0041, 0.2541, 0.1641], ["Ge", 0.2459, 0.9959, 0.1641], ["Ge", 0.0041, 0.7541, 0.1641], ["Ge", 0.2459, 0.4959, 0.1641], ["Ge", 0.5041, 0.2541, 0.1641], ["Ge", 0.7459, 0.9959, 0.1641], ["Ge", 0.5041, 0.7541, 0.1641], ["Ge", 0.7459, 0.4959, 0.1641], ["Ge", 0.125, 0.125, 0.1244], ["Ge", 0.375, 0.375, 0.1244], ["Ge", 0.125, 0.625, 0.1244], ["Ge", 0.375, 0.875, 0.1244], ["Ge", 0.625, 0.125, 0.1244], ["Ge", 0.875, 0.375, 0.1244], ["Ge", 0.625, 0.625, 0.1244], ["Ge", 0.875, 0.875, 0.1244], ["Ge", 0.0116, 0.9861, 0.085], ["Ge", 0.2437, 0.2588, 0.084], ["Ge", 0.9993, 0.5045, 0.0853], ["Ge", 0.2529, 0.7387, 0.086], ["Ge", 0.4984, 0.0039, 0.0869], ["Ge", 0.7606, 0.2415, 0.0858], ["Ge", 0.5145, 0.4871, 0.0839], ["Ge", 0.738, 0.761, 0.0824], ["Ge", 0.1118, 0.3769, 0.0438], ["Sn", 0.3768, 0.1332, 0.0423], ["Ge", 0.1111, 0.8383, 0.0468], ["Sn", 0.3943, 0.6221, 0.0394], ["Ge", 0.6472, 0.3672, 0.0457], ["Sn", 0.8798, 0.1063, 0.0398], ["Ge", 0.5983, 0.8798, 0.042], ["Sn", 0.881, 0.6406, 0.0408], ["Ge", 0.9833, 0.2666, 0.0009], ["Ge", 0.2519, 0.9639, 0.0198], ["Ge", 0.0158, 0.7016, 0.984], ["Ge", 0.184, 0.4881, 0.9888], ["Ge", 0.5388, 0.2405, 0.0053], ["Ge", 0.7072, 0.0173, 0.0018], ["Ge", 0.4221, 0.8154, 0.0021], ["Ge", 0.7834, 0.4703, 0.0039], ["B", 0.3742, 0.5444, 0.6348], ["O", 0.4998, 0.0048, 0.771], ["O", 0.2469, 0.091, 0.9291], ["O", 0.1021, 0.3337, 0.5526], ["B", 0.4121, 0.3953, 0.7811], ["O", 0.043, 0.6269, 0.72], ["O", 0.0753, 0.4666, 0.4932], ["O", 0.5667, 0.5416, 0.5746], ["O", 0.6206, 0.6366, 0.8794], ["O", 0.1465, 0.4455, 0.9425], ["O", 0.7787, 0.9457, 0.8057], ["O", 0.1551, 0.851, 0.4477], ["B", 0.8487, 0.4367, 0.543], ["O", 0.0061, 0.8416, 0.8664], ["B", 0.5045, 0.6967, 0.6588], ["O", 0.2166, 0.5845, 0.7936], ["O", 0.4586, 0.2804, 0.58], ["O", 0.7906, 0.1544, 0.5868], ["B", 0.2123, 0.5762, 0.5871], ["O", 0.2543, 0.239, 0.4531], ["O", 0.2861, 0.5221, 0.6111], ["B", 0.4243, 0.2054, 0.6966], ["B", 0.7131, 0.1332, 0.6152], ["B", 0.5793, 0.7222, 0.7215], ["O", 0.9403, 0.6134, 0.9505], ["O", 0.0249, 0.8244, 0.9559], ["O", 0.021, 0.698, 0.5461], ["Si", 0.2344, 0.1823, 0.6501], ["B", 0.744, 0.288, 0.754], ["B", 0.9931, 0.5194, 0.7242], ["B", 0.1461, 0.3373, 0.8546], ["O", 0.6905, 0.6975, 0.7104], ["O", 0.2877, 0.2557, 0.6151], ["B", 0.5806, 0.4259, 0.7411], ["B", 0.3084, 0.7546, 0.5056], ["O", 0.0642, 0.2273, 0.959], ["B", 0.0136, 0.6895, 0.688], ["B", 0.29, 0.8836, 0.557], ["O", 0.5502, 0.7493, 0.553], ["B", 0.2808, 0.9783, 0.9227], ["O", 0.7873, 0.567, 0.6568], ["B", 0.289, 0.8765, 0.8242], ["O", 0.4119, 0.6545, 0.6398], ["O", 0.9794, 0.6298, 0.6563], ["O", 0.1805, 0.3218, 0.8906], ["B", 0.9666, 0.9078, 0.5766], ["O", 0.8809, 0.3675, 0.9837], ["B", 0.0855, 0.233, 0.7979], ["B", 0.7258, 0.2132, 0.8219], ["O", 0.4947, 0.3437, 0.9707], ["O", 0.8863, 0.4211, 0.8112], ["O", 0.9431, 0.6154, 0.802], ["O", 0.387, 0.8178, 0.4859], ["O", 0.7255, 0.5393, 0.9632], ["B", 0.5617, 0.6502, 0.5636], ["O", 0.2492, 0.6704, 0.4868], ["O", 0.6489, 0.3544, 0.5817], ["O", 0.248, 0.0463, 0.6385], ["O", 0.7573, 0.7502, 0.9372], ["B", 0.2423, 0.4874, 0.8137], ["O", 0.3826, 0.0917, 0.5894], ["B", 0.6893, 0.0008, 0.8228], ["O", 0.717, 0.7492, 0.7976], ["B", 0.1988, 0.6987, 0.7989], ["B", 0.2696, 0.2582, 0.4907], ["O", 0.4991, 0.9118, 0.4426], ["B", 0.0857, 0.9036, 0.9369], ["B", 0.0951, 0.8804, 0.853], ["O", 0.6875, 0.3797, 0.7377], ["O", 0.4551, 0.7714, 0.9553], ["O", 0.3822, 0.944, 0.8229], ["O", 0.0966, 0.7524, 0.7919], ["O", 0.9821, 0.2048, 0.7823], ["O", 0.1437, 0.6635, 0.5999], ["O", 0.9156, 0.8349, 0.427], ["O", 0.1573, 0.637, 0.9887], ["O", 0.5215, 0.4329, 0.7745], ["O", 0.9387, 0.8857, 0.5394], ["O", 0.7571, 0.7416, 0.4559], ["O", 0.5838, 0.948, 0.8282], ["O", 0.9059, 0.3703, 0.5684], ["B", 0.6578, 0.4649, 0.5703], ["B", 0.8998, 0.1134, 0.5826], ["O", 0.4973, 0.2904, 0.6855], ["O", 0.4924, 0.7339, 0.6953], ["B", 0.899, 0.5492, 0.6674], ["O", 0.3087, 0.2065, 0.688], ["O", 0.8411, 0.2518, 0.7359], ["O", 0.7408, 0.0652, 0.6456], ["O", 0.3715, 0.3066, 0.7589], ["O", 0.2735, 0.1661, 0.5149], ["B", 0.9652, 0.4476, 0.4814], ["O", 0.3482, 0.4363, 0.8104], ["O", 0.7629, 0.9348, 0.964], ["B", 0.9022, 0.8595, 0.6751], ["O", 0.5298, 0.4755, 0.7093], ["O", 0.3058, 0.9034, 0.5945], ["B", 0.0106, 0.1923, 0.6786], ["B", 0.066, 0.7288, 0.5807], ["O", 0.6236, 0.1336, 0.9821], ["B", 0.4822, 0.4078, 0.6817], ["O", 0.9072, 0.1688, 0.6615], ["B", 0.7131, 0.5687, 0.87], ["O", 0.0316, 0.8313, 0.5971], ["Si", 0.1647, 0.4295, 0.5262], ["O", 0.9081, 0.8097, 0.7842], ["O", 0.5847, 0.6067, 0.423], ["B", 0.9628, 0.7783, 0.5245], ["Si", 0.4814, 0.8451, 0.9172], ["O", 0.6258, 0.1184, 0.4308], ["O", 0.7053, 0.1083, 0.8373], ["O", 0.8128, 0.8002, 0.6584], ["O", 0.038, 0.0118, 0.9316], ["Si", 0.7281, 0.6923, 0.6657], ["O", 0.5324, 0.6977, 0.8218], ["O", 0.6135, 0.8896, 0.9205], ["O", 0.9939, 0.4646, 0.7582], ["B", 0.7885, 0.4105, 0.8321], ["B", 0.4299, 0.0767, 0.7509], ["O", 0.3249, 0.1111, 0.7656], ["O", 0.805, 0.5675, 0.8938], ["O", 0.6055, 0.1793, 0.6124], ["O", 0.4006, 0.4173, 0.4238], ["B", 0.4868, 0.9642, 0.8073], ["O", 0.4227, 0.45, 0.6521], ["O", 0.7593, 0.3023, 0.8443], ["O", 0.0891, 0.6259, 0.4285], ["O", 0.3303, 0.357, 0.933], ["O", 0.2054, 0.5362, 0.551], ["Si", 0.8077, 0.6204, 0.9364], ["B", 0.8472, 0.0673, 0.6621], ["O", 0.2885, 0.7669, 0.8107], ["O", 0.6105, 0.6984, 0.6412], ["B", 0.4229, 0.9197, 0.4716], ["O", 0.1928, 0.9256, 0.8419], ["O", 0.1604, 0.4429, 0.8369], ["O", 0.7002, 0.2307, 0.7843], ["O", 0.3847, 0.0265, 0.4829], ["O", 0.0926, 0.2487, 0.8363], ["O", 0.0263, 0.1948, 0.7168], ["O", 0.9273, 0.004, 0.5939], ["B", 0.9489, 0.2161, 0.7452], ["B", 0.9825, 0.7223, 0.7918], ["B", 0.3908, 0.392, 0.9641], ["O", 0.2028, 0.888, 0.9277], ["B", 0.7984, 0.8331, 0.7958], ["O", 0.4703, 0.116, 0.7172], ["Si", 0.1237, 0.1031, 0.9523], ["O", 0.9322, 0.7512, 0.489], ["B", 0.6025, 0.7263, 0.7928], ["B", 0.9429, 0.5041, 0.7911], ["O", 0.929, 0.4718, 0.6952], ["B", 0.3113, 0.0142, 0.6077], ["O", 0.1509, 0.0539, 0.9944], ["B", 0.9969, 0.2955, 0.5629], ["O", 0.8994, 0.9756, 0.6793], ["B", 0.5408, 0.6989, 0.8602], ["O", 0.3419, 0.4741, 0.9893], ["O", 0.1816, 0.253, 0.7765], ["B", 0.8689, 0.7788, 0.4577], ["O", 0.3933, 0.9544, 0.9145], ["O", 0.7565, 0.5037, 0.5543], ["O", 0.2721, 0.3669, 0.5057], ["O", 0.8735, 0.4385, 0.5054], ["B", 0.2184, 0.3773, 0.9219], ["O", 0.7147, 0.5007, 0.8388], ["O", 0.9412, 0.4355, 0.4439], ["O", 0.5498, 0.7323, 0.7583], ["O", 0.4639, 0.7648, 0.8802], ["B", 0.2892, 0.223, 0.767], ["B", 0.375, 0.2091, 0.5942], ["O", 0.9971, 0.8049, 0.6903], ["B", 0.5705, 0.2713, 0.5908], ["O", 0.986, 0.1794, 0.568], ["B", 0.7108, 0.8573, 0.9403], ["B", 0.3057, 0.0539, 0.5104], ["O", 0.2894, 0.7734, 0.5434], ["O", 0.2589, 0.9736, 0.5338], ["O", 0.1019, 0.2162, 0.6556]]}, "definitions": "The barrier for holes is the channel's valence edge less the insulator's, and that for electrons is the insulator's conduction edge less the channel's. By our own rule, the glass's valence edge passes over one filled level for every 20 anions, which in oxides usually puts it 0.2 to 0.7 eV under the highest, and with nitrogen can put it further. Its conduction edge passes over up to as many empty levels that are spread over fewer than ten atoms.", "notes_on_the_results": {"caveats": ["The channel has next to no gap in this calculation, and any that the real one has would lower the barrier for electrons."]}, "run_times": ["r²SCAN and HSE06 on the channel's crystal in our DFT code (8 atoms): 55 s on 16 vCPUs (Intel Xeon).", "melt, quench and vibrations of the glass with PET-MAD, 6 runs (130 atoms): 2,673 to 3,858 s each on 4 vCPUs (AMD EPYC).", "r²SCAN relaxation of the glass in our DFT code, 6 runs (130 atoms): 301 to 851 s each on 16 vCPUs (AMD EPYC).", "levels of the glass in our DFT code, once with HSE06 and twice with dielectric-dependent PBE0, 6 runs (130 atoms): 257 to 444 s each on 16 vCPUs (AMD EPYC).", "melt and quench of the insulator on the channel with PET-MAD, 10 runs (267 atoms): 595 to 1,509 s each on 16 vCPUs (AMD EPYC, Intel Xeon).", "r²SCAN relaxation of the stack in our DFT code, 10 runs (267 atoms): 287 to 730 s each on 16 vCPUs (AMD EPYC, Intel Xeon)."]}